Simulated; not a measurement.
{"formula": "LaPdGe2", "space_group": "Cmcm", "property": "electron–phonon coupling and superconductivity", "method": {"name": "Harmonic phonons and their coupling to the electrons by linear response in r²SCAN, without spin–orbit coupling, and then the isotropic Eliashberg equations, with an assumed μ* of 0.13, the conventional value (arXiv:cond-mat/9604124), which we take at the phonons' root mean square energy", "program": "dft", "known_error": "In our tests on 39 superconductors it gave 0.3 to 5.5 times the measured transition temperature, and typically 1.3 times, on 20 its λ was typically 1.5 times the value inferred from experiment, and a few metals that hardly superconduct, or don't, got transitions of up to 12 K."}, "notes": ["The mesh of phonons stands for a supercell 13 Å wide. The electrons' smearing of 0.4 eV, with which the phonons were calculated, can hide a weak charge-density wave. For the sums over the Fermi surface, the phonons and their coupling were interpolated onto a much denser mesh.", "Our own script gets the gap at 0 K, which is Δ and not 2Δ, from the isotropic transition by Mitrović's fit, the coherence length from that gap, and the penetration depth from λ and the plasma energy, as means over directions for a crystal without defects."], "caution": "Some of these results are doubtful; see the notes after them.", "values": {"electron_phonon_coupling_lambda": 0.49, "lambda_by_the_element_that_moves": {"La": 0.14, "Pd": 0.12, "Ge": 0.23}, "three_lowest_branches_share_of_lambda_percent": 20, "most_strongly_coupled_share_of_the_zone_that_gives_half_of_lambda_percent": 42, "superconducting_temperature_K": 0.79, "superconducting_temperature_at_other_mu_star_K": {"0.10": 1.4, "0.16": 0.39}, "superconducting_temperature_anisotropic_K": 0.86, "superconducting_temperature_by_mcmillans_formula_K": 0.89, "superconducting_temperature_by_allen_and_dynes_formula_K": 0.9, "superconducting_gap_meV": 0.12, "london_penetration_depth_nm": 55, "coherence_length_nm": 800, "sommerfeld_coefficient_with_phonon_enhancement_mJ_per_K2_per_mol_of_formula_units": 4.7, "states_of_both_spins_at_fermi_level_per_eV_per_atom": 0.34, "plasma_energy_eV": 4.4, "root_mean_square_fermi_speed_1e6_m_per_s": 0.68, "coupling_weighted_logarithmic_mean_phonon_energy_meV": 12, "coupling_weighted_root_mean_square_phonon_energy_meV": 13, "lambda_times_mean_square_phonon_energy_meV2": 88, "phonon_energy_below_which_half_of_lambda_lies_meV": 11, "highest_phonon_energy_meV": 29}, "structure": {"cell": {"a": 4.408, "b": 17.434, "c": 4.407}, "sites": [["La", "4c", 0, 0.1082, 0.25], ["Pd", "4c", 0, 0.3217, 0.25], ["Ge", "4c", 0, 0.4635, 0.25], ["Ge", "4c", 0, 0.7496, 0.25]], "relaxed_in": "r²SCAN", "starting_structure": "a calculated one from the Open Quantum Materials Database"}, "ground_state": {"method": "r²SCAN", "program": "dft", "energy_above_hull_meV_per_atom": 0, "magnetic_order": "none"}, "notes_on_the_results": {"notes": ["The anisotropic transition temperature is from equations that let the gap vary over the Fermi surface, and follow the density of states away from the Fermi level. At a quarter of that temperature, the middle 90% of the states at the Fermi level have gaps of 0.100 to 0.154 meV, a spread of 43% of their mean. With a transition under 1 K, that spread is unsure, and isn't among the values.", "With an eighth of the points on the mesh for the Fermi surface, λ comes out 7% lower, and the transition 0.3 K lower. That is usually mostly the coarser mesh's own error, and no error bar. The full mesh's density of states is within 3% of the converged one. The phonons' own mesh wasn't refined. The phonons were calculated directly at none of the wavevectors that would double the primitive cell, so an instability there could be missed.", "The remaining notes are on the crystal's structure and ground state.", "Learned potentials relaxed some other structures of this formula and put them higher, and DFT didn't calculate them, so one may still be lower."]}, "run_times": {"this_property": ["r²SCAN single point, 2 runs (8 atoms): 7 s (75 k-points) and 26 s (540 k-points) on 4 vCPUs (AMD EPYC).", "r²SCAN relaxation (8 atoms, 280 k-points, 4 steps): 10 s on 16 vCPUs (AMD EPYC).", "r²SCAN DFPT electron–phonon coupling with its ground state, Boltzmann resistivity and Eliashberg equations (8 atoms, 405 k-points, 15-point q-mesh, 3,240-point fine k- and q-mesh): 2.9 h on 60 vCPUs (Intel Xeon).", "Together these used 172 vCPU-hours."]}}